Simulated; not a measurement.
{"formula": "Ti5FeZn4", "space_group": "P4/mmm", "property": "optical response and colour of a metal", "method": {"name": "r²SCAN", "program": "dft", "known_error": "In our tests on 21 metals, its reflectance near 633 nm missed the measured one by 4 percentage points in the median, but by 19 to 28 in copper, TiN and AuAl₂, and in an earlier test by 38 in VN."}, "notes": ["The spectrum is that of independent particles, without local fields or spin–orbit coupling. The free electrons' damping isn't calculated, but taken as 0.1 eV. The transitions between bands are smeared by 0.1 eV, and their lifetimes, which would smooth peaks and dips, are left out.", "A reflectance is a flat surface's at normal incidence, and the colour is that of its mirror reflection in daylight. They and ε are means over polarisations. The film is free-standing and has that mean ε, and the sunlight is AM1.5G. The sphere is far smaller than the wavelength, and a value for a range is a mean over photon energy.", "These are the figures of the magnetic order that is given, and can change much with that order. The plasma energy and colour can be far off if the moments are false.", "The lowest plasmon is taken as the first energy at which ε₁ rises through zero with an ε₂ under 2, or under 5 if that zero is sharp. The strongest peak of energy loss can lie far higher. Over 8 eV ε₁ often grazes zero, so the plasmon can be many eV wide, and another zero could have counted. Its energy hasn't been tested against measurement.", "The remaining notes are on the crystal's structure and ground state.", "r²SCAN puts the magnetic metals Cr, Fe and Co too low in energy beside many of their compounds, so one that has been made can seem unstable, most of all where that element is among its competing phases.", "r²SCAN can give a metal moments that are too large, or that the real one lacks, and can choose the wrong order."], "structure": {"cell": {"a": 3.019, "c": 16.484}, "sites": [["Ti", "1a", 0, 0, 0], ["Ti", "2g", 0, 0, 0.2084], ["Ti", "2g", 0, 0, 0.4133], ["Fe", "1d", 0.5, 0.5, 0.5], ["Zn", "2h", 0.5, 0.5, 0.1045], ["Zn", "2h", 0.5, 0.5, 0.3113]], "relaxed_in": "r²SCAN", "starting_structure": "a calculated one from the Alexandria database"}, "values": {"unscreened_plasma_energy_of_free_electrons_eV": 2.93, "least_unscreened_plasma_energy_over_polarisations_eV": 1.35, "polarisation_of_plasmon_and_onset": "across c", "lowest_plasmon_eV": 14.83, "interband_onset_eV": null, "reflectance_percent": {"450 nm": 49, "550 nm": 53, "633 nm": 55, "650 nm": 55}, "permittivity_at_633_nm": {"ε1": 1.1, "ε2": 23}, "interband_ε2": {"0.5 eV": 38, "0.75 eV": 38, "1 eV": 31, "1.25 eV": 28, "1.5 eV": 26, "2 eV": 22, "3 eV": 15, "5 eV": 6.5}, "colour_CIELAB": {"L*": 78, "a*": 0, "b*": 4, "C*": 4}, "sunlight_absorbed_by_an_opaque_piece_percent": 45, "daylight_through_a_10_nm_film_percent": 23, "width_of_hyperbolic_range_eV": 0.0, "absorption_of_a_small_sphere_in_water_um2_per_um3": {"400 to 700 nm": 14, "700 to 1350 nm": 4.6}, "mean_interband_ε2_from_800_to_2500_nm": 32}, "ground_state": {"method": "r²SCAN", "program": "dft", "energy_above_hull_meV_per_atom": 21, "magnetic_order": "ferrimagnetic"}, "notes_on_the_results": {"notes": ["The free electrons' plasma energy is 2.93 eV (3.5 across c and 1.4 along c). The plasmon is given for light polarised across c, where the crystal conducts best. That polarisation's ε₁ first rises through zero at 0.61 eV, but with an ε₂ of 36 that is too damped to count as a plasmon. The lowest zero that is sharp, or has little loss, is the plasmon at 14.83 eV.", "Up to 8 eV, the mean ε₂ of the transitions between bands has a local peak of 11 at 6.6 eV. For light polarised across c, the ε₂ of the transitions between bands is already over 1 at 0.3 eV, the lowest energy that is looked at, so no onset is given. A clear window, in which it stays under 1 just above the plasmon, is looked for only where the plasmon lies under 5 eV.", "At 633 nm, by axis, ε is 2.5 + 22i across c and −1.7 + 23i along c. Depending on the polarisation, it reflects 54% across c and 57% along c, a contrast of 4 points by the unrounded values.", "Between 0.5 and 5 eV, a small sphere of it in water absorbs with its most prominent peak at 4.57 eV, where its cross-section for each volume is 63 μm² per μm³ and ε is −0.98 + 6.8i. The sphere's plasmon needs ε₁ near −3.5 and a small ε₂.", "From 2.94 eV to 3.64 eV, ε₁ is negative for one polarisation and positive for another, and that is the widest of several such stretches. But to count as hyperbolic it has to be larger in size than ε₂ in both, and no such range is 0.05 eV wide. Within that stretch it comes nearest at 3.04 eV, where ε is −1.5 + 16i across c and 0.91 + 13i along c."]}, "run_times": {"this_property": ["r²SCAN single point with independent-particle optics (10 atoms, 576 k-points, 288-point k-mesh for the optics, 142 bands, k·p interpolation between the k-points, spin-polarised): 3.1 min on 4 vCPUs (AMD EPYC)."]}}